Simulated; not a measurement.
{"formula": "InGaS3", "space_group": "Cmc2_1", "property": "Pockels effect", "method": {"name": "r²SCAN perturbation theory for χ⁽²⁾, the Raman tensors and the Born charges, and r²SCAN+rVV10 finite displacements for the vibrations at Γ, in a clamped cell at 0 K and at low optical frequency", "program": "The DFT code, with our own scripts for combining those by Veithen, Gonze and Ghosez's formula", "known_error": "In our tests on ten bulk crystals with gaps over 1.5 eV in r²SCAN, a main entry was typically 16% from the measured one and 0.6 to 1.3 times it, but three or four times off against films of AlN and GaN, and other entries were rougher."}, "notes": ["r is in Voigt's notation, with x, y and z along a, b and c. Symmetry gives the entries that aren't listed, and all change sign in the inverted crystal.", "Each largest value is over all polarisations of the light and directions of the field. The field's sense, which isn't given, is the one that makes r positive, and its parts' signs follow that.", "A field E changes the refractive index n by −n³rE/2.", "The remaining notes are on the crystal's structure and ground state.", "The gap in r²SCAN+rVV10 is typically 20 to 30% too narrow, by our tests."], "values": {"largest_r_pm_per_V": 3.07, "largest_n3r_pm_per_V": 34.7, "largest_n3r_over_the_permittivity_along_the_field_pm_per_V": 2.77, "of_the_largest_r": {"light_polarised": "along b", "field": "along c", "electrons_part_pm_per_V": 0.99, "ions_part_pm_per_V": 2.07, "clamped_permittivity_along_the_field": 12.5, "vibrations_that_give_most": [{"frequency_cm-1": 125, "part_pm_per_V": 3.13, "kinetic_energy": "43% on S, 36% on In and 21% on Ga"}, {"frequency_cm-1": 267, "part_pm_per_V": 2.26, "kinetic_energy": "62% on S, 26% on Ga and 12% on In"}, {"frequency_cm-1": 106, "part_pm_per_V": -1.34, "kinetic_energy": "76% on In and 17% on S"}]}, "r_pm_per_V": {"r23": -3.07, "r33": 0.87, "r13": -0.75, "r42": -0.73, "r51": 0.34}, "electrons_parts_pm_per_V": {"r23": -0.99, "r33": 0.5, "r13": -0.49, "r42": -0.78, "r51": -0.48}, "ions_parts_pm_per_V": {"r23": -2.07, "r33": 0.37, "r13": -0.27, "r42": 0.04, "r51": 0.82}, "refractive_indices_for_light_polarised": {"along a": 2.517, "along b": 2.246, "along c": 2.541}}, "structure": {"cell": {"a": 3.763, "b": 19.235, "c": 6.157}, "sites": [["In", "4a", 0, 0.1667, 0], ["Ga", "4a", 0, 0.3856, 0.0555], ["S", "4a", 0, 0.0646, 0.7064], ["S", "4a", 0, 0.2797, 0.2402], ["S", "4a", 0, 0.3969, 0.6948]], "relaxed_in": "r²SCAN+rVV10", "starting_structure": "a calculated one from the Materials Project"}, "ground_state": {"method": "r²SCAN+rVV10", "program": "dft", "energy_above_hull_meV_per_atom": 0, "magnetic_order": "none"}, "notes_on_the_results": {"notes": ["The electrons' response keeps r²SCAN's own gap, which is about 2.3 eV on its k-mesh, though a mesh can miss the band edges. The cell is clamped, as above its acoustic resonances, so the part that a piezoelectric strain adds is left out.", "The product n³r is largest for about the same light and field as r.", "The ratio of n³r to the clamped permittivity along the field is largest for about the same light and field as r."]}, "run_times": {"this_property": ["r²SCAN DFPT Raman tensors and χ⁽²⁾ with their ground state (10 atoms, 48 k-points, 162-point k-mesh for the density and further k-points of its own for the field's response): 2.6 min on 16 vCPUs (AMD EPYC).", "r²SCAN+rVV10 finite-difference Γ-point phonons with their ground state (10 atoms, 60 k-points): 56 s on 16 vCPUs (AMD EPYC).", "r²SCAN DFPT permittivity and Born charges with their ground state (10 atoms, 60 k-points, further k-points of its own for the field's response): 32 s on 4 vCPUs (AMD EPYC 9R45).", "Together these used 59 vCPU-minutes."]}}